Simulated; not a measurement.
{"formula": "LaYNi2Ge2", "space_group": "P-3m1", "property": "electric field gradients and quadrupole couplings", "method": {"name": "r²SCAN", "program": "our DFT code", "known_error": "In our tests on 74 crystals, 83 quadrupole couplings of various elements lay typically 10% from the measured ones, and within 25% four times in five, though small ones can be far off."}, "notes": ["The gradients are for atoms at rest. Vzz is the tensor's principal value of largest size. A coupling is the size of eQVzz/h, for the isotope's tabulated quadrupole moment Q (Stone, IAEA, INDC(NDS)-0833, 2021).", "The gradient at Ni is less sure than the known error says. In our repeats of gradients over 0.3 × 10²¹ V/m² that passed our other checks, our DFT code's and VASP's sizes differed by over a quarter at 17 of 48 sites of Ni and 12 of 44 of Ir, against 4% of all others."], "caution": "Some of these results are doubtful; see the notes after them.", "values": {"sites": {"La": {"Vzz_1e21_V_per_m2": -9.5, "asymmetry": 0.0, "Vzz_axis": "along c", "isotope": "139La", "quadrupole_coupling_size_MHz": 47.3, "highest_NQR_line_MHz": 10.1}, "Y": {"Vzz_1e21_V_per_m2": -1.86, "asymmetry": 0.0}, "Ni": {"Vzz_1e21_V_per_m2": 3.1, "asymmetry": 0.0, "isotope": "61Ni", "quadrupole_coupling_size_MHz": 12.1, "highest_NQR_line_MHz": 6.07}, "Ge": {"Vzz_1e21_V_per_m2": 3.47, "asymmetry": 0.0, "isotope": "73Ge", "quadrupole_coupling_size_MHz": 16.5, "highest_NQR_line_MHz": 2.74}}}, "structure": {"cell": {"a": 4.106, "c": 8.168}, "sites": [["La", "1a", 0, 0, 0], ["Y", "1b", 0, 0, 0.5], ["Ni", "2d", "1/3", "2/3", 0.2681], ["Ge", "2d", "1/3", "2/3", 0.7355]], "relaxed_in": "r²SCAN", "starting_structure": "a calculated one from the Alexandria database"}, "ground_state": {"method": "r²SCAN", "program": "our DFT code", "energy_above_hull_meV_per_atom": 26, "magnetic_order": "none"}, "notes_on_the_results": {"notes": ["At Y, Ni and Ge, a coarser mesh of k-points may change the gradient by up to a quarter, or by 0.04 × 10²¹ V/m² where it is small."]}, "run_times": {"this_property": ["Our DFT code, r²SCAN single point with electric field gradients (6 atoms, 4,000 k-points): 18 s on 16 vCPUs (AMD EPYC).", "Our DFT code, r²SCAN single point with electric field gradients (6 atoms, 1,944 k-points): 25 s on 4 vCPUs (AMD EPYC).", "Together these used 6.5 vCPU-minutes."]}}